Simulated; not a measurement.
{"formula": "K3NaO(NO2)2", "space_group": "Immm", "property": "spin–orbit splittings at the band edges", "method": {"name": "r²SCAN with spin–orbit coupling", "program": "dft", "known_error": "In our tests on 11 semiconductors with no atom heavier than tellurium, r²SCAN's split-off energies were typically 5% under the measured ones (in Carrier and Wei, arXiv:cond-mat/0403409), while its gaps are usually too narrow, and its spin splittings have had only one test against measurement (Sakano et al., arXiv:1205.3005)."}, "notes": ["The bands, and so the gap, were made self-consistent with spin–orbit coupling, with no atom moved.", "The crystal has an inversion, which with time reversal keeps every level twofold, so no band's spins are split.", "Coordinates of k are in the reciprocal axes of the conventional cell."], "structure": {"cell": {"a": 4.456, "b": 5.493, "c": 16.077}, "sites": [["K", "2a", 0, 0, 0], ["K", "4j", 0.5, 0, 0.3366], ["Na", "2c", 0.5, 0.5, 0], ["N", "4j", 0.5, 0, 0.1231], ["O", "2d", 0.5, 0, 0.5], ["O", "8l", 0, 0.3064, 0.3354]], "relaxed_in": "r²SCAN", "starting_structure": "a calculated one, made by putting other elements into a structure from the Materials Project or the Crystallography Open Database and relaxing it with the learned potential PET-OMat"}, "values": {"r²SCAN_gap_without_the_coupling_eV": 0.67, "r²SCAN_gap_with_the_coupling_eV": 0.67, "valence_top_at": "near k = (0.44, 0, 1)", "conduction_bottom_at": "near k = (0.44, 0, 1)", "valence_spin_splitting_meV": 0, "valence_spin_splitting_coefficient_α_eV_Å": 0, "conduction_spin_splitting_meV": 0, "conduction_spin_splitting_coefficient_α_eV_Å": 0}, "ground_state": {"method": "r²SCAN", "program": "dft", "energy_above_hull_meV_per_atom": 55, "magnetic_order": "none"}, "notes_on_the_results": {"notes": ["Without the coupling, neither edge is a threefold level that lies clear of the other bands, so no split-off energy is given.", "The remaining notes are on the crystal's structure and ground state.", "At its size, the gap in r²SCAN is typically 20 to 40% too narrow, by our tests, and can be under half the real one."]}, "run_times": {"this_property": ["r²SCAN+SOC single point with band energies (11 atoms, 72 k-points, with a search for the band edges over many further k-points): 9 s on 16 vCPUs (Intel Xeon)."]}}